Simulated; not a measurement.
{"formula": "K2Cd3Ge2S8", "space_group": "C2", "property": "effective masses", "method": {"name": "r²SCAN+rVV10 without spin–orbit coupling or phonons, as the bare bands' conductivity masses, averaged over each edge's carriers at 300 K", "program": "The DFT code and BoltzTraP2 26.3.1", "known_error": "In our tests against HSE06 with spin–orbit coupling, r²SCAN's mean masses were 8% off for the electrons of 12 semiconductors and 13% off for the holes of nine, which were mostly too light."}, "notes": ["A carrier's mass is the harmonic mean over directions.", "The distance to the next band is the least at one k-point, among the states within 0.1 eV of the edge.", "A density-of-states mass gives the effective density of states at 300 K, and can lie under the conductivity mass where a band isn't parabolic.", "Coordinates of k are in the reciprocal axes of the conventional cell.", "The remaining notes are on the crystal's structure and ground state.", "The gap in r²SCAN+rVV10 is typically 20 to 30% too narrow, by our tests."], "structure": {"cell": {"a": 9.34, "b": 8.356, "c": 9.532, "beta": 92.57}, "sites": [["K", "4c", 0.2204, 0, 0.7202], ["Cd", "2a", 0, 0.2677, 0], ["Cd", "2a", 0, 0.732, 0], ["Cd", "2b", 0, 0.666, 0.5], ["Ge", "4c", 0.2378, 0.479, 0.7598], ["S", "4c", 0.0347, 0.3463, 0.749], ["S", "4c", 0.0682, 0.8244, 0.2482], ["S", "4c", 0.2458, 0.1077, 0.0357], ["S", "4c", 0.2505, 0.6415, 0.5781]], "relaxed_in": "r²SCAN+rVV10", "starting_structure": "a calculated one from the Open Quantum Materials Database"}, "values": {"electron_mass_mₑ": 0.31, "electron_masses_by_direction_mₑ": {"at 14° from [101]": 0.25, "at 13° from [10−1]": 0.31, "along b": 0.42}, "electron_density_of_states_mass_mₑ": 0.31, "effective_density_of_conduction_states_at_300_K_per_cm3": 4.3e+18, "conduction_bottom_at": "Γ", "distance_to_the_next_conduction_band_eV": 1.12, "hole_mass_mₑ": 1.1, "hole_masses_by_direction_mₑ": {"at 17° from [10−1]": 1.0, "along b": 1.1, "at 19° from [101]": 1.1}, "hole_density_of_states_mass_mₑ": 0.98, "effective_density_of_valence_states_at_300_K_per_cm3": 2.4e+19, "valence_top_at": "zone-boundary point k = (1, 0, 0)", "distance_to_the_next_valence_band_eV": 0.16}, "ground_state": {"method": "r²SCAN+rVV10", "program": "dft", "energy_above_hull_meV_per_atom": 21, "magnetic_order": "none"}, "run_times": {"this_property": ["r²SCAN+rVV10 single point with band energies, 6 runs (15 atoms, 30 k-points): from 15 s (bands at 96 k-points) to 94 s (bands at 320 k-points) on 16 vCPUs (Intel Xeon), summing to 4.9 min.", "BoltzTraP2, band interpolation and Boltzmann transport (15 atoms, 5 bands, 642 irreducible k-points): 16 s on 4 vCPUs (AMD EPYC).", "Together these used 80 vCPU-minutes."]}}